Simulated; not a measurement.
{"material": "amorphous SiO₂/largely crystalline HfO₂ with an oxide layer of 75% Pb and 25% V", "family": "dipole layers between amorphous silica and largely crystalline hafnia", "design": {"dopant": "Pb", "codopant": "V", "share": 25}, "added_cations_1e14_per_cm2": {"Pb": 5.44, "V": 1.81}, "method": "Learned potentials made this structure. NEP89 quenched the two films, and PET-MAD relaxed them, and then, with every mass set to 25 u, melted the middle of the stack at 5000 K, held it at 3200 K for 4.5 ps, cooled it to 1400 K in 9 ps and then to 100 K, and relaxed it. r²SCAN at 500 eV (PAW, Γ point, dipole correction) then relaxed it for up to 12 steps, towards 0.12 eV/Å. Atoms tagged 0 stayed where the potentials put them, and those tagged 2 moved as one body. The undoped stacks' and crystalline oxides' values were calculated beforehand in the DFT code, with the same PAW files. A threshold shift is the vacuum step of a blank, which is the same stack with a layer of HfO₂, less this stack's.", "check_against_measurements": "This method missed its check: for six elements, differences between mean shifts were 0.32 V off, where 0.25 was allowed and predicting no change gives 0.44. That supports a large change's direction, and not its size. The other quantities are unchecked. No measured shift was compared for Pb. No measured shift was compared for V.", "limits": "There is no silicon channel, gate metal or fixed charge, and the layer was put at the interface by hand. The potentials have no explicit long-range electrostatics. PET-MAD's energies favour large dipoles more than r²SCAN's do, so it probably exaggerates differences between layers. The slab's free faces can set its gap. The melt's height is fixed by an assumed volume for each oxide, which the added thickness mostly repeats.", "note": "This is one small glass. Its step scatters from glass to glass by 0.6 to 1.2 V, depending on the layer, so only the mean of many is a prediction. A state's shares are as the DFT code divides it among the atoms, and another division would give other shares.", "zero_of_the_shifts": "The blank only adds HfO₂ to HfO₂, which should shift nothing, yet its vacuum step lies 0.26 ± 0.05 V from that of the stack with no layer, for an unknown cause. So the zero of these shifts is unsure by about that much, and those from the blank were mostly more negative than the measured ones.", "threshold_shift_of_all_cells_V": {"mean": -0.784, "standard_error": 0.07, "cells": 127, "mean_from_the_stack_with_no_layer": -0.523}, "r2SCAN": {"vacuum_step_hafnia_less_silica_eV": -0.554, "slab_gap_eV": 2.97, "highest_filled_state_shares": {"Si": 0.0, "O": 0.76, "Hf": 0.04, "Pb": 0.19, "V": 0.0}, "lowest_empty_state_shares": {"Si": 0.0, "O": 0.28, "Hf": 0.02, "Pb": 0.04, "V": 0.67}, "threshold_shift_V": -1.538, "largest_force_left_eV_per_angstrom": 0.795, "dopants": {"Pb": {"effective_coordination_number": 3.37, "oxygen_bond_angstrom": 2.317, "share_of_its_oxygens_on_Si": 0.29, "share_of_its_oxygens_on_Hf": 0.71}, "V": {"effective_coordination_number": 3.87, "oxygen_bond_angstrom": 1.721, "share_of_its_oxygens_on_Si": 0.12, "share_of_its_oxygens_on_Hf": 0.62}}, "Si_O_Si_bridges": 44, "oxygens_on_one_Si": 8, "O_O_bonds": 0}, "structure_from_the_learned_potentials": {"cell_angstrom": [10.5, 10.5, 30.0], "elements": "Si O Si Si Si O O O O Si O O Si O O O O O Si O O Si O O Si Si O Si O Si O O O O Si O O Si O Si O O O Si Si O Si Si Si O Si O O O Si O O O O O O O O Si O O O O O Si O O O Hf Hf Hf Hf Hf Hf O Hf O Hf O O O O O Hf Hf O O O O Hf O O O Hf O O O O O Hf O O O O Hf Hf Hf Hf O O O O O O O O Hf O Hf O O O Hf O O O O Hf O O O O Hf O Hf O O Hf O O Pb Pb V O Pb O Pb Pb O O O O Pb V O O O O", "tags": "1111011000111011111000110010011000100100011110010011110001100100001101111212212111112121222112222111121212112122121122111121122111221122222212221111111111111111111", "positions_angstrom": [[8.58, 8.829, 12.114], [8.752, 10.441, 12.199], [5.86, 7.544, 13.038], [2.442, 7.544, 9.606], [8.864, 7.868, 6.499], [10.123, 2.223, 11.966], [1.716, 6.766, 10.827], [5.533, 2.681, 6.836], [7.373, 4.471, 6.196], [2.384, 2.802, 9.052], [8.495, 9.952, 17.134], [9.281, 4.132, 10.453], [4.941, 4.998, 11.956], [10.433, 10.126, 8.727], [3.242, 8.865, 10.093], [8.754, 1.26, 9.921], [8.393, 8.395, 10.555], [3.222, 1.636, 9.82], [7.548, 7.557, 9.453], [9.747, 3.645, 5.547], [7.304, 3.575, 8.64], [9.928, 2.061, 5.927], [6.044, 6.002, 12.592], [5.216, 7.534, 14.498], [4.35, 5.27, 8.956], [6.373, 3.944, 7.347], [1.442, 6.717, 13.521], [0.784, 9.171, 7.715], [3.167, 4.187, 8.837], [1.867, 5.885, 12.208], [0.854, 4.59, 12.091], [6.188, 0.344, 5.817], [8.029, 0.079, 7.663], [1.421, 7.861, 8.4], [0.118, 3.529, 11.113], [2.064, 2.247, 7.588], [4.922, 0.519, 8.17], [5.897, 2.162, 12.049], [10.311, 8.581, 6.578], [8.949, 4.845, 6.329], [3.718, 6.763, 9.036], [6.976, 0.667, 15.319], [7.28, 8.312, 12.965], [8.452, 4.622, 9.173], [4.736, 1.053, 9.701], [1.906, 10.106, 7.032], [2.13, 1.106, 6.455], [8.76, 1.401, 11.533], [5.07, 1.144, 6.67], [5.334, 5.141, 7.687], [4.833, 8.756, 10.505], [4.782, 8.173, 12.008], [5.24, 10.286, 10.546], [7.72, 5.968, 9.681], [7.746, 10.481, 6.057], [3.649, 1.097, 5.872], [9.071, 6.394, 5.824], [5.113, 5.021, 10.353], [5.631, 2.185, 10.417], [9.815, 1.931, 7.556], [0.899, 1.515, 5.456], [5.258, 1.014, 12.936], [9.45, 4.824, 7.886], [9.256, 0.728, 8.495], [8.181, 7.773, 7.984], [7.981, 8.925, 5.617], [3.404, 5.382, 12.327], [7.534, 2.244, 12.138], [8.751, 1.072, 5.34], [0.479, 4.547, 17.629], [5.981, 7.981, 9.626], [1.073, 3.07, 9.917], [8.948, 8.973, 20.467], [7.067, 9.098, 24.231], [1.91, 7.5, 19.344], [8.817, 6.513, 23.132], [5.315, 1.262, 23.13], [3.638, 4.761, 20.573], [5.315, 6.511, 23.133], [6.762, 6.031, 18.998], [7.06, 4.815, 20.537], [7.218, 0.823, 19.084], [8.774, 2.233, 19.365], [5.696, 1.561, 17.315], [1.814, 10.392, 24.6], [5.339, 3.671, 20.859], [0.07, 5.105, 22.653], [1.746, 6.248, 20.98], [0.066, 9.1, 24.232], [1.815, 6.512, 23.137], [0.062, 10.354, 22.648], [3.792, 3.383, 18.962], [0.624, 5.881, 18.614], [3.564, 10.349, 22.646], [0.066, 3.848, 24.234], [7.067, 2.375, 22.842], [1.813, 2.698, 24.657], [5.22, 6.216, 21.018], [5.288, 7.486, 19.33], [3.508, 0.922, 19.031], [8.897, 6.176, 20.861], [8.817, 7.949, 24.659], [0.142, 0.971, 18.852], [5.315, 10.39, 24.602], [7.127, 9.933, 20.546], [0.067, 7.63, 22.842], [0.499, 1.003, 15.87], [3.531, 6.054, 18.964], [8.814, 10.391, 24.606], [3.565, 10.055, 20.55], [8.817, 1.262, 23.131], [3.566, 9.098, 24.23], [0.112, 10.098, 20.482], [1.816, 7.952, 24.66], [5.322, 0.94, 20.962], [1.847, 3.697, 17.431], [7.068, 10.348, 22.646], [3.565, 7.624, 22.844], [1.784, 8.925, 20.841], [6.83, 8.702, 18.972], [1.791, 1.024, 20.94], [5.396, 2.137, 19.332], [0.065, 2.382, 22.839], [1.964, 2.226, 19.191], [7.076, 3.336, 19.092], [7.067, 7.625, 22.843], [8.813, 5.14, 24.603], [10.438, 9.994, 16.972], [8.922, 0.975, 20.985], [5.21, 7.566, 17.197], [5.316, 2.698, 24.656], [3.562, 5.097, 22.65], [10.494, 4.905, 20.572], [1.793, 3.7, 20.555], [7.063, 5.099, 22.648], [3.565, 2.375, 22.842], [5.314, 5.139, 24.606], [3.564, 3.846, 24.233], [8.817, 2.699, 24.659], [1.813, 1.264, 23.128], [3.528, 8.622, 19.032], [5.316, 7.949, 24.657], [7.066, 3.846, 24.231], [1.816, 5.141, 24.613], [8.868, 3.653, 20.845], [3.846, 4.831, 17.026], [8.595, 7.443, 18.634], [4.193, 7.916, 15.908], [10.182, 4.709, 16.264], [4.593, 1.129, 15.051], [2.892, 6.861, 16.137], [9.842, 6.69, 14.618], [1.374, 9.064, 13.7], [8.474, 2.129, 17.097], [0.558, 8.862, 18.602], [5.285, 3.572, 12.593], [5.28, 8.931, 20.856], [9.693, 2.602, 15.157], [7.304, 0.862, 16.928], [3.66, 9.516, 15.673], [0.227, 8.565, 15.575], [10.257, 3.613, 18.79], [9.89, 8.222, 12.798]]}, "structure_after_r2SCAN": {"cell_angstrom": [10.5, 10.5, 30.0], "elements": "Si O Si Si Si O O O O Si O O Si O O O O O Si O O Si O O Si Si O Si O Si O O O O Si O O Si O Si O O O Si Si O Si Si Si O Si O O O Si O O O O O O O O Si O O O O O Si O O O Hf Hf Hf Hf Hf Hf O Hf O Hf O O O O O Hf Hf O O O O Hf O O O Hf O O O O O Hf O O O O Hf Hf Hf Hf O O O O O O O O Hf O Hf O O O Hf O O O O Hf O O O O Hf O Hf O O Hf O O Pb Pb V O Pb O Pb Pb O O O O Pb V O O O O", "tags": "1111011000111011111000110010011000100100011110010011110001100100001101111212212111112121222112222111121212112122121122111121122111221122222212221111111111111111111", "positions_angstrom": [[8.611, 8.819, 12.127], [8.771, 10.433, 12.167], [5.867, 7.572, 13.036], [2.446, 7.542, 9.595], [8.864, 7.868, 6.499], [10.187, 2.2, 11.935], [1.73, 6.753, 10.809], [5.533, 2.681, 6.836], [7.373, 4.471, 6.196], [2.384, 2.802, 9.052], [9.441, 10.262, 16.873], [9.293, 4.15, 10.452], [4.98, 4.99, 11.942], [10.433, 10.126, 8.727], [3.24, 8.868, 10.077], [8.77, 1.266, 9.915], [8.423, 8.363, 10.569], [3.236, 1.654, 9.828], [7.559, 7.563, 9.458], [9.747, 3.645, 5.547], [7.304, 3.575, 8.64], [9.928, 2.061, 5.927], [6.037, 6.02, 12.606], [5.187, 7.608, 14.48], [4.35, 5.27, 8.956], [6.373, 3.944, 7.347], [1.568, 6.745, 13.465], [0.784, 9.171, 7.715], [3.167, 4.187, 8.837], [1.909, 5.856, 12.176], [0.882, 4.579, 12.074], [6.188, 0.344, 5.817], [8.029, 0.079, 7.663], [1.421, 7.861, 8.4], [0.128, 3.53, 11.098], [2.064, 2.247, 7.588], [4.922, 0.519, 8.17], [5.992, 2.171, 12.045], [10.311, 8.581, 6.578], [8.949, 4.845, 6.329], [3.718, 6.763, 9.036], [7.94, 1.104, 15.053], [7.291, 8.327, 12.954], [8.45, 4.624, 9.174], [4.748, 1.062, 9.705], [1.906, 10.106, 7.032], [2.13, 1.106, 6.455], [8.806, 1.398, 11.532], [5.07, 1.144, 6.67], [5.334, 5.141, 7.687], [4.836, 8.763, 10.489], [4.784, 8.157, 11.978], [5.21, 10.3, 10.572], [7.708, 5.969, 9.67], [7.746, 10.481, 6.057], [3.649, 1.097, 5.872], [9.071, 6.394, 5.824], [5.142, 5.022, 10.337], [5.658, 2.176, 10.424], [9.815, 1.931, 7.556], [0.899, 1.515, 5.456], [5.462, 1.029, 13.006], [9.45, 4.824, 7.886], [9.256, 0.728, 8.495], [8.181, 7.773, 7.984], [7.981, 8.925, 5.617], [3.424, 5.303, 12.281], [7.615, 2.311, 12.077], [8.751, 1.072, 5.34], [1.44, 4.781, 17.435], [5.997, 8.016, 9.604], [1.063, 3.078, 9.888], [9.972, 9.173, 20.242], [8.098, 9.268, 24.029], [2.953, 7.714, 19.013], [9.848, 6.684, 22.93], [6.346, 1.432, 22.927], [4.632, 4.957, 20.386], [6.346, 6.682, 22.931], [7.803, 6.237, 18.801], [8.075, 5.004, 20.342], [8.214, 1.052, 18.862], [9.777, 2.443, 19.175], [6.66, 1.823, 17.109], [2.845, 10.563, 24.398], [6.328, 3.85, 20.656], [1.101, 5.275, 22.45], [2.79, 6.443, 20.745], [1.097, 9.271, 24.03], [2.846, 6.682, 22.934], [1.093, 10.525, 22.445], [4.81, 3.606, 18.703], [1.648, 6.09, 18.421], [4.595, 10.52, 22.443], [1.097, 4.019, 24.031], [8.098, 2.545, 22.639], [2.844, 2.869, 24.455], [6.265, 6.391, 20.826], [6.332, 7.677, 19.162], [4.538, 1.13, 18.848], [9.916, 6.378, 20.65], [9.848, 8.12, 24.457], [1.149, 1.234, 18.657], [6.346, 10.561, 24.4], [8.143, 10.154, 20.33], [1.098, 7.801, 22.639], [1.516, 1.213, 15.689], [4.603, 6.245, 18.807], [9.845, 10.561, 24.404], [4.599, 10.234, 20.356], [9.848, 1.433, 22.929], [4.597, 9.268, 24.028], [1.143, 10.294, 20.271], [2.846, 8.122, 24.458], [6.361, 1.119, 20.76], [2.772, 3.866, 17.25], [8.099, 10.518, 22.444], [4.596, 7.795, 22.642], [2.811, 9.12, 20.573], [7.851, 8.91, 18.758], [2.817, 1.209, 20.738], [6.416, 2.346, 19.143], [1.096, 2.553, 22.636], [2.976, 2.391, 18.991], [8.08, 3.553, 18.907], [8.098, 7.795, 22.64], [9.844, 5.311, 24.401], [11.375, 10.21, 16.748], [9.927, 1.154, 20.78], [6.148, 7.722, 16.979], [6.347, 2.869, 24.454], [4.593, 5.268, 22.448], [11.515, 5.118, 20.369], [2.79, 3.883, 20.312], [8.094, 5.269, 22.446], [4.596, 2.546, 22.64], [6.345, 5.31, 24.404], [4.595, 4.017, 24.031], [9.848, 2.87, 24.457], [2.844, 1.434, 22.926], [4.61, 8.846, 18.83], [6.347, 8.12, 24.454], [8.097, 4.017, 24.029], [2.846, 5.312, 24.41], [9.89, 3.836, 20.673], [4.769, 5.036, 16.896], [9.63, 7.646, 18.48], [4.847, 8.257, 16.094], [11.209, 5.0, 16.036], [5.194, 1.486, 15.179], [3.468, 7.476, 16.752], [10.205, 6.901, 14.88], [1.538, 9.054, 13.233], [9.462, 2.431, 16.88], [1.556, 9.123, 18.366], [5.361, 3.575, 12.587], [6.321, 9.109, 20.687], [10.724, 2.826, 14.987], [8.278, 1.177, 16.651], [4.687, 9.931, 15.911], [0.912, 8.775, 15.344], [11.128, 3.917, 18.559], [9.933, 8.25, 12.825]]}, "run_times": ["melt and quench of 2 cells with the learned potential PET-MAD, 64 runs (163 atoms): 3,244 to 5,828 s each on 4 vCPUs (AMD EPYC, Intel Xeon).", "r²SCAN relaxation, 127 runs (163 atoms): 108 to 819 s each on 16 vCPUs (AMD EPYC, Intel Xeon).", "HSE06 single point, 4 runs (163 atoms): 756 to 891 s each on 16 vCPUs (AMD EPYC)."]}